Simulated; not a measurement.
{"formula": "Tl6Si2O7", "space_group": "P-3", "property": "elastic stiffness", "method": {"name": "r²SCAN, from the stresses under strains of about 1% with the atoms relaxed, at 0 K", "program": "dft", "known_error": "In our tests of r²SCAN on semiconductors and insulators without moments, the bulk modulus was typically 6% from the measured one (167 crystals), and the shear modulus 4%, mostly too high (57)."}, "notes": ["The constants are the independent ones, in Voigt's notation, with x along a and y in the plane of a and b.", "The first three moduli are a polycrystal's, as Hill's means of Reuss's and Voigt's bounds, and they give the sound speeds and the Debye temperature. The hydrostatic bulk modulus is a single crystal's, in the limit of zero pressure. The minimum conductivity is Cahill's estimate of what vibrations alone would carry in the same solid fully disordered, at high temperature, and isn't the crystal's.", "An elastically stable crystal can still have unstable vibrations.", "The values leave out spin–orbit coupling.", "The remaining notes are on the crystal's structure and ground state.", "The gap in r²SCAN is typically 20 to 30% too narrow, by our tests."], "values": {"bulk_modulus_GPa": 20.8, "shear_modulus_GPa": 12.6, "young_modulus_GPa": 31.4, "poisson_ratio": 0.25, "elastically_stable": true, "elastic_constants_GPa": {"C11": 33.5, "C12": 9.6, "C13": 15.7, "C33": 41.9, "C44": 14.5, "C14": 0.4, "C15": -0.6}, "density_g_per_cm3": 7.12, "hydrostatic_bulk_modulus_GPa": 20.4, "bulk_modulus_bounds_GPa": [20.4, 21.2], "shear_modulus_bounds_GPa": [12.4, 12.7], "universal_anisotropy_index": 0.18, "bulk_over_shear_modulus": 1.66, "young_moduli_along_x_y_z_GPa": [27.1, 27.1, 30.5], "linear_compressibilities_along_x_y_z_per_TPa": [20.0, 20.0, 8.91], "longitudinal_sound_speed_km_per_s": 2.3, "transverse_sound_speed_km_per_s": 1.33, "mean_sound_speed_km_per_s": 1.47, "debye_temperature_K": 157, "minimum_lattice_thermal_conductivity_W_per_m_K": 0.35}, "structure": {"cell": {"a": 9.735, "c": 7.924}, "sites": [["Tl", "6g", 0.0366, 0.3525, 0.1317], ["Tl", "6g", 0.0527, 0.3597, 0.6204], ["Si", "2d", "1/3", "2/3", 0.3333], ["Si", "2d", "1/3", "2/3", 0.9156], ["O", "2d", "1/3", "2/3", 0.1243], ["O", "6g", 0.1489, 0.5549, 0.3887], ["O", "6g", 0.1496, 0.5522, 0.8593]], "relaxed_in": "r²SCAN", "starting_structure": "a calculated one from the Materials Project"}, "ground_state": {"method": "r²SCAN", "program": "dft", "energy_above_hull_meV_per_atom": 0, "magnetic_order": "none"}, "run_times": {"this_property": ["r²SCAN relaxation in a fixed cell for the elastic constants, 4 runs (30 atoms, 36 k-points): from 1.9 min (5 steps) to 2.5 min (6 steps) on 4 vCPUs (Intel Xeon 6975P-C), summing to 8.6 min.", "r²SCAN relaxation in a fixed cell for the elastic constants (30 atoms, 36 k-points, 2 steps): 10 s on 16 vCPUs (AMD EPYC).", "Together these used 37 vCPU-minutes."]}}